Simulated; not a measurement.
{"formula": "AgCuAl2Se4", "space_group": "I-42m", "property": "point defect", "of": {"defect": "interstitial H"}, "method": {"name": "r²SCAN supercell at one k-point, searched from several starting structures in PBEsol, corrected for its size, and set against HSE06's band edges", "program": "VASP 6.6.1, with our DFT code for the band edges and the permittivity, and pydefect 0.10.1 for the correction", "known_error": "Hydrogen's levels were 0.07 eV from measured ones on average in eight semiconductors; formation energies were 0.5 eV off for Schottky and Frenkel pairs, nearly all in halides, and a like calculation of neutral oxygen vacancies was 0.8 eV off."}, "notes": ["Charges from +1 to −1 were calculated, in a supercell of 48 atoms whose images lie 10.6 Å apart. There, at one mean-value k-point, away from Γ, VASP relaxed eleven defect structures with PBEsol, and then, with r²SCAN, the best at each charge that the defect held. A relaxation stops, often at its first step in the second functional, once it is predicted to gain under 4 meV more in the first or 8 meV in the second, and that gain is counted. One that runs out of steps may have up to 50 meV left. The size correction (after Kumagai and Oba) uses a static permittivity of 8.3 to 8.9 by axis.", "H₂ is taken as no richer than at 1000 K and 1 bar, and all else is at 0 K.", "Only its likeliest places were calculated, so a lower one may have been missed. Only the nearest neighbours are listed, so longer bonds may be left out.", "The remaining notes are on the crystal's structure and ground state.", "r²SCAN puts Cu's and Ag's filled d levels too high, so such a compound's gap is typically 0.6 to 1.1 eV too narrow, and can close."], "values": {"host_band_gap_eV": 1.75, "stable_charges": [1, -1], "transition_levels": [{"charges": "+1/-1", "above_valence_band_eV": 0.83, "below_conduction_band_eV": 0.91}], "formation_energy_with_fermi_level_at_valence_band_top_eV": {"+1": 1.04, "-1": 2.7}, "formation_energy_with_fermi_level_in_mid_gap_eV": 1.83, "growth_for_these_energies": {"favours_the_defect": "most", "chemical_potentials_from_elements_at_0_K_eV": {"H": -0.71}, "in_equilibrium_with": ["H₂ gas at 1000 K and 1 bar"]}}, "structure": {"cell": {"a": 5.595, "c": 11.775}, "sites": [["Ag", "2a", 0, 0, 0], ["Cu", "2b", 0, 0, 0.5], ["Al", "4d", 0, 0.5, 0.25], ["Se", "8i", 0.2346, 0.2346, 0.368]], "relaxed_in": "r²SCAN", "starting_structure": "a calculated one from the Alexandria database"}, "ground_state": {"method": "r²SCAN", "program": "our DFT code", "energy_above_hull_meV_per_atom": 34, "magnetic_order": "none"}, "notes_on_the_results": {"notes": ["Aligned by the mean electrostatic potential, HSE06's valence-band top lies 0.59 eV below r²SCAN's, and its conduction-band bottom 0.07 eV above r²SCAN's, whose gap is 1.09 eV with the supercell's settings. Unless it is said below, a deep level stays put while those edges move, so its depth changes by that edge's shift.", "The level (+1/−1) takes more than one electron at once (negative U), and there the charge 0 lies 0.69 eV higher by a hydrogen-like estimate.", "At a charge of +1, it has 1 Se at 1.54 Å. At a charge of −1, it has 2 Al at 1.74 Å."]}, "run_times": {"this_property": ["Our DFT code, r²SCAN single point (8 atoms, 75 k-points): 11 s on 4 vCPUs (Intel Xeon Platinum 8488C).", "Our DFT code, HSE06 single point (8 atoms, 75 k-points): 35 s on 16 vCPUs (Intel Xeon).", "Our DFT code, r²SCAN single point with band energies (8 atoms, 147 k-points, bands at 4 k-points): 12 s on 4 vCPUs (Intel Xeon).", "Our DFT code, r²SCAN DFPT Γ-point phonons, permittivity and Born charges with their ground state (8 atoms, 147 k-points, 8×8×8 k-mesh for the density and further k-points of its own for the field's response): 3.2 min on 4 vCPUs (Intel Xeon 6975P-C).", "pydefect, finite-size charge corrections, 11 runs: 2 to 3 s each on 4 vCPUs (Intel Xeon), summing to 26 s.", "Its runs, timed or not, include those on the perfect crystal, and any on an element, but not those behind its hull of competing phases."]}}